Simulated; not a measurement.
{"formula": "KAl3(SO4)2(OH)6", "space_group": "R-3m", "property": "the elastic constants, and the bulk, shear and Young's moduli", "method": {"name": "small strains, starting from the crystal as relaxed in revPBE", "program": "our DFT code", "run_in": "revPBE", "as_run": ["Our DFT code strained the relaxed crystal, in revPBE."], "by_quantity": ["bulk modulus: revPBE, Hill's mean"], "in_general": "The cell is strained slightly along each independent direction, its atoms are relaxed, and the elastic constants are read from the stresses, in the ground state's own method and magnetic order. The moduli are Hill's means for a dense polycrystal at 0 K. They say how a perfect crystal gives at first, and nothing of when it yields or breaks. Our DFT code, VASP or ABINIT gives the forces and stresses, and our own scripts fit the constants to them. Outside our DFT code they also relax the atoms, and they correct VASP's stress for its cutoff."}, "notes": ["Our DFT code strained the relaxed crystal, in revPBE."], "caution": "Some of these results are doubtful; see the notes after them.", "structure": {"cell": {"a": 7.142, "c": 18.497}, "sites": [["K", "3a", 0, 0, 0], ["Al", "9d", 0.5, 0, 0.5], ["H", "18h", 0.1408, 0.8592, 0.5537], ["S", "6c", 0, 0, 0.296], ["O", "6c", 0, 0, 0.3752], ["O", "18h", 0.1146, 0.8854, 0.7323], ["O", "18h", 0.1258, 0.8742, 0.1409]], "relaxed_in": "revPBE", "starting_structure": "a measured one from the Crystallography Open Database"}, "values": {"bulk_modulus_in_GPa": 37, "shear_modulus_in_GPa": 33, "Young's_modulus_in_GPa": 76}, "notes_on_the_results": {"notes": ["Elastic constants in GPa (atoms relaxed under strains of about 1%, x along a and y in the plane of a and b): C₁₁ = 142, C₁₂ = 33.8, C₁₃ = 9.2, C₃₃ = 32.9, C₄₄ = 22.2, C₁₄ = −0.9.", "A polycrystal, by Hill's mean: bulk modulus 37.1 GPa, shear modulus 32.7 GPa, Young's modulus 75.9 GPa, Poisson's ratio 0.16. The crystal is so anisotropic that the mean is only a rough guide, since Reuss's and Voigt's bounds put the bulk modulus between 27.4 and 46.8 GPa."]}, "run_times": {"this_calculation": ["Our DFT code, revPBE relaxation in a fixed cell for the elastic constants, 4 runs (26 atoms, 4×4×4 k-mesh): from 8 s (6 steps) to 25 s (5 steps) on 16 vCPUs, summing to 55 s.", "Our DFT code, revPBE relaxation in a fixed cell for the elastic constants (26 atoms, 4×4×4 k-mesh, 2 steps): 8 s on 4 vCPUs (AMD EPYC).", "Together these used 15 vCPU-minutes."]}}